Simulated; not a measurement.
{"formula": "LaYTeS", "space_group": "R3m", "property": "plasma frequency and Fermi velocity", "method": {"name": "r²SCAN+rVV10", "program": "The DFT code and BoltzTraP2 26.3.1", "known_error": "In our tests on 28 metals, its plasma frequencies missed the measured ones by 13% in the median and were mostly too high, most of all in the magnets Fe and FeSn, at 1.7 and 2.6 times the measured."}, "notes": ["BoltzTraP2 interpolated the bands from 512 irreducible k-points. The sums over the Fermi surface are at 300 K, without spin–orbit coupling. The plasma frequency is Drude's, unscreened. All electrons are taken to have one mean free path λ, which isn't calculated. Correlations that make electrons heavier are left out."], "caution": "Some of these results are doubtful; see the notes after them.", "structure": {"cell": {"a": 4.109, "c": 22.176}, "sites": [["La", "3a", 0, 0, 0], ["Y", "3a", 0, 0, 0.194], ["Te", "3a", 0, 0, 0.4346], ["S", "3a", 0, 0, 0.5935]], "relaxed_in": "r²SCAN+rVV10", "starting_structure": "a calculated one from the Alexandria database"}, "values": {"plasma_frequency_eV": 1.04, "rms_fermi_velocity_1e5_m_per_s": 2.9, "resistivity_times_mean_free_path_1e-16_ohm_m2": 143, "lowest_plasma_frequency_eV": 0.83, "highest_plasma_frequency_eV": 1.14, "resistivity_times_mean_free_path_along_best_axis_1e-16_ohm_m2": 126, "resistivity_times_mean_free_path_along_worst_axis_1e-16_ohm_m2": 195}, "ground_state": {"method": "r²SCAN+rVV10", "program": "dft", "energy_above_hull_meV_per_atom": 53, "magnetic_order": "none"}, "notes_on_the_results": {"notes": ["The plasma frequency is 1.14 eV in the ab plane and 0.83 along c, with a root mean square of 1.04. On their own k-mesh, these sums have 0.13 states per eV and atom at the Fermi level.", "The resistivity times λ is 126 × 10⁻¹⁶ Ω m² in the ab plane and 195 along c, with a harmonic mean of 143.", "In this method it has few carriers, whose number rests on a slight overlap of the bands, so these figures are only rough."]}, "run_times": {"this_property": ["r²SCAN+rVV10 single point with band energies, 2 runs (4 atoms, 500 k-points): 18 s (bands at 98 k-points) and 21 s (bands at 213 k-points) on 4 vCPUs (AMD EPYC).", "r²SCAN+rVV10 single point with band energies, 3 runs (4 atoms, 500 k-points): from 9 s (bands at 512 k-points) to 11 s (bands at 320 k-points) on 16 vCPUs (AMD EPYC), summing to 31 s.", "BoltzTraP2, band interpolation and Boltzmann transport, 3 runs (4 atoms, 3 bands): from 3 s (98 irreducible k-points) to 4 s (512 irreducible k-points) on 4 vCPUs (AMD EPYC), summing to 10 s.", "Together these used 12 vCPU-minutes."]}}